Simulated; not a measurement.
{"formula": "Cs2SnBr6", "space_group": "Fm-3m", "property": "the gap, split-off energies, and Rashba and valley splittings of an insulator", "method": {"name": "a study of the band edges with spin–orbit coupling, starting from the crystal as relaxed in r²SCAN+rVV10", "program": "dft", "settings": {"functional": "r2SCAN"}, "run_in": "r²SCAN with spin–orbit coupling", "as_run": ["The DFT code calculated the crystal again in r²SCAN with spin–orbit coupling, self-consistently and with no atom moved."], "in_general": "The DFT code finds the band edges self-consistently with spin–orbit coupling, on the ground state's structure. A Rashba or other linear coefficient is half the slope at which the spins' branches part, from where time reversal joins them. In r²SCAN, split-off energies lie typically 5% under the measurements in Carrier and Wei (arXiv:cond-mat/0403409). One giant Rashba splitting matches Sakano's photoemission (arXiv:1205.3005). The gaps are too narrow. The DFT code gives the levels and spins. Our own scripts take their differences and slopes, and take the crystal field out of a split-off energy by Hopfield's model."}, "notes": ["The DFT code calculated the crystal again in r²SCAN with spin–orbit coupling, self-consistently and with no atom moved.", "The crystal has an inversion, which with time reversal keeps every level twofold, so no band's spins are split."], "values": {"band_gap_with_spin–orbit_coupling_in_r²SCAN_in_eV": 1.6, "split-off_energy_of_the_valence_edge_in_r²SCAN_in_eV": 0.314, "spin_splitting_at_the_valence_edge_in_r²SCAN_in_meV": 0, "linear_coefficient_of_the_valence_edge's_spin_splitting_in_r²SCAN_in_eV_Å": 0, "share_of_Rashba's_pattern_in_the_valence_edge's_spins_in_r²SCAN_in_%": 0, "share_of_the_valence_edge's_spins_on_one_axis_in_r²SCAN_in_%": null, "overall_share_of_the_valence_edge's_spins_on_one_axis_in_r²SCAN_in_%": null, "split-off_energy_of_the_conduction_edge_in_r²SCAN_in_eV": null, "spin_splitting_at_the_conduction_edge_in_r²SCAN_in_meV": 0, "linear_coefficient_of_the_conduction_edge's_spin_splitting_in_r²SCAN_in_eV_Å": 0, "share_of_Rashba's_pattern_in_the_conduction_edge's_spins_in_r²SCAN_in_%": 0, "share_of_the_conduction_edge's_spins_on_one_axis_in_r²SCAN_in_%": null, "overall_share_of_the_conduction_edge's_spins_on_one_axis_in_r²SCAN_in_%": null, "valley_splitting_of_the_valence_edge_in_r²SCAN_in_meV": 0}, "structure": {"cell": {"a": 10.778}, "sites": [["Cs", "8c", 0.25, 0.25, 0.25], ["Sn", "4a", 0, 0, 0], ["Br", "24e", 0.2434, 0, 0]], "relaxed_in": "r²SCAN+rVV10", "starting_structure": "a calculated one from the Materials Project"}, "notes_on_the_results": {"notes": ["Band gap with the coupling: 1.60 eV, direct, at Γ, against 1.69 eV without it.", "Without the coupling, the valence edge at Γ is a threefold level. With it, the edge there is fourfold, counting spins, and a twofold level lies 314 meV lower, which is the split-off energy.", "Without the coupling, the conduction edge isn't a threefold level that lies clear of the other bands, so it gets no split-off energy."]}, "run_times": {"this_calculation": ["r²SCAN single point, 2 runs (9 atoms): 5 s (5×5×5 k-mesh) and 6 s (3×3×3 k-mesh) on 4 vCPUs (AMD EPYC).", "r²SCAN single point with band energies, 2 runs (9 atoms, 3×3×3 k-mesh): 4 s (bands at 2 k-points) and 7 s (bands at 20 k-points) on 4 vCPUs (AMD EPYC).", "r²SCAN+SOC single point with band energies (9 atoms, 3×3×3 k-mesh, with a search for the band edges over many further k-points): 8 s on 16 vCPUs (AMD EPYC).", "Together these used 3.6 vCPU-minutes."]}}